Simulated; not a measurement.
{"formula": "BaGa12O19", "space_group": "P6_3mc", "property": "large polarons", "method": {"name": "r²SCAN, by Fröhlich's model and Feynman's solution of it, from the band masses, the Born charges and the vibrations at Γ", "program": "dft", "known_error": "In our tests on six simple semiconductors and halides, the electrons' coupling lay within 20% of the value that follows from measurements in five (listed by Devreese, arXiv:cond-mat/0004497) and was half of it in CuCl (whose measured phonon we took from memory), and holes, edges of d or f bands and compounds of Pb, Bi or Po weren't tested."}, "notes": ["Masses are in electron masses, at the polar phonons' energy from each band edge, and α is the Fröhlich coupling. The model leaves out short-range forces, which can trap a carrier whatever its α.", "The remaining notes are on the crystal's structure and ground state.", "The gap in r²SCAN is typically 20 to 30% too narrow, by our tests."], "values": {"electron_frohlich_coupling": 1.33, "electron_polaron_binding_meV": 95, "electron_polaron_mass_m_e": 0.35, "hole_frohlich_coupling": null, "hole_polaron_binding_meV": null, "hole_polaron_mass_m_e": null, "mean_longitudinal_polar_phonon_meV": 70}, "structure": {"cell": {"a": 5.808, "c": 23.004}, "sites": [["Ba", "2b", "1/3", "2/3", -0.0004], ["Ga", "2a", 0, 0, 0.0109], ["Ga", "2a", 0, 0, 0.2511], ["Ga", "2b", "1/3", "2/3", 0.2782], ["Ga", "2b", "1/3", "2/3", 0.4402], ["Ga", "2b", "1/3", "2/3", 0.5616], ["Ga", "2b", "1/3", "2/3", 0.7237], ["Ga", "6c", 0.1675, 0.8325, 0.8594], ["Ga", "6c", 0.169, 0.831, 0.143], ["O", "2a", 0, 0, 0.1011], ["O", "2a", 0, 0, 0.3977], ["O", "2b", "1/3", "2/3", 0.196], ["O", "2b", "1/3", "2/3", 0.8056], ["O", "6c", 0.1549, 0.8451, 0.6984], ["O", "6c", 0.1557, 0.8443, 0.3021], ["O", "6c", 0.182, 0.818, 0.502], ["O", "6c", 0.4972, 0.5028, 0.1029], ["O", "6c", 0.4977, 0.5023, 0.8991]], "relaxed_in": "r²SCAN", "starting_structure": "a calculated one from the Materials Project"}, "ground_state": {"method": "r²SCAN", "program": "dft", "energy_above_hull_meV_per_atom": 0, "magnetic_order": "none"}, "notes_on_the_results": {"notes": ["ε∞ is 3.94 and ε₀ is 13.3, and 1/ε∞ − 1/ε₀, as a mean over directions, is 0.179. The longitudinal polar modes that screen most lie between 48 and 90 meV.", "Electrons, at Γ: the conductivity mass is 0.27, and α uses ⟨√m⟩² = 0.27. Summed over the polar modes, α is 1.33, and with a mean phonon of 70 meV the length √(ħ/2mω) is 14.0 Å. The polaron is bound by 95.3 meV, and its mass is 0.35.", "Holes, at Γ: their bands are flat in some direction, so they have no mass, and the model doesn't apply."]}, "run_times": {"this_property": ["r²SCAN DFPT Γ-point phonons, permittivity and Born charges with their ground state (64 atoms, 16 k-points, further k-points of its own for the field's response): 14 min on 4 vCPUs (Intel Xeon 6975P-C).", "r²SCAN single point with band energies (64 atoms, 16 k-points, bands at 42 k-points): 2.6 min on 4 vCPUs (Intel Xeon 6975P-C).", "Together these used 68 vCPU-minutes."]}}